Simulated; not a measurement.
{"formula": "Pu3PO3", "space_group": "R-3", "property": "relaxed structure and formation energy", "method": {"name": "r²SCAN", "program": "dft", "known_error": "On compounds of Pa to Cm in our tests, with or without rVV10, it missed over 50 measured formation enthalpies by 0.07 to 0.08 eV per atom and 147 volumes by 2.2% on average."}, "notes": ["A learned potential took the relaxation's first steps, and DFT finished it. No distortion of lower symmetry was looked for, except any that an order of spins or orbitals brings, so the crystal may be unstable against one.", "The values with spin–orbit coupling rest on a further run, with no atom moved and the spins started along c. All the others leave it out. With Pa to Cm we haven't tested the coupling's effect on the formation energy against measurement, and it can differ much between functionals and between programs.", "The hull is built from a list of measured and predicted phases of these elements, in the same method. Most of those were relaxed by a learned potential and then loosely by DFT, which in a few left the potential's cell as it was.", "In our tests the cohesive energies of Th to Cm missed by up to 1 eV per atom.", "The density takes Pu's mass number as 244.", "The states at the Fermi level are averaged over about 0.1 eV.", "Our list of phases has no other structure of this formula, so none was compared.", "A partly filled 5f shell has several states in r²SCAN, and a calculation can end in one that is up to 0.1 eV per atom above the lowest, with another gap and another ranking of the magnetic orders. In our tests, r²SCAN's volumes for metals with moments on plutonium ran from 6% too small to 10% too large.", "The moments on plutonium are the spins alone, without the orbital moment, which opposes the spin and is usually as large or larger. The real moments on plutonium, and their order, may be quite different, and in many such metals they vanish. With five 5f electrons plutonium's real moment is about 1 μB at most, and with six it is zero, so a larger spin here doesn't mean a larger real moment.", "Plutonium has no stable isotope, so this crystal is radioactive.", "DFT can miss strong correlation in the 5f bands of plutonium, so the real states at the Fermi level may be quite different.", "Without a U, r²SCAN can turn an insulating oxide or halide with moments into a metal.", "r²SCAN can give a metal moments that are too large, or that the real one lacks, and can choose the wrong order."], "caution": "Some of these results are doubtful; see the notes after them.", "values": {"formation_energy_eV_per_atom": -2.809, "energy_above_hull_meV_per_atom": 69, "cohesive_energy_eV_per_atom": 5.9, "band_gap_eV": 0.0, "states_at_fermi_level_per_eV_per_atom": 0.56, "unenhanced_sommerfeld_coefficient_mJ_per_K2_per_mol_of_atoms": 1.33, "density_g_per_cm3": 10.08, "volume_Å3_per_atom": 19.1, "magnetic_order": "ferromagnetic", "kind_of_order_is_decided_in_this_method": true, "net_moment_μB_per_formula_unit": 15.0, "formation_energy_with_spin_orbit_eV_per_atom": -2.791, "band_gap_with_spin_orbit_eV": 0.0, "states_at_fermi_level_with_spin_orbit_per_eV_per_atom": 1.01, "dimensions_of_bonding": 3, "is_polar": false, "nearest_neighbours_Å": {"Pu–O": 2.32, "Pu–P": 2.91}, "neighbours": {"Pu": "4 O (1 at 2.32, 1 at 2.34 and 2 at 2.35 Å) and 2 P at 2.91 Å [distorted PuO₄P₂ trigonal prism]", "P": "6 Pu at 2.91 Å", "O": "4 Pu (1 at 2.32, 1 at 2.34 and 2 at 2.35 Å)"}, "shortest_distances_of_other_pairs_Å": {"Pu–Pu": 3.7}, "lowest_mixture_of_other_formulas": [{"formula": "Pu2O3", "space_group": "Ia-3", "share_of_atoms": 0.714, "formation_energy_eV_per_atom": -3.435, "structure_is_from": "the Materials Project"}, {"formula": "PuP", "space_group": "Fm-3m", "share_of_atoms": 0.286, "formation_energy_eV_per_atom": -1.485, "structure_is_from": "the Materials Project"}], "energy_above_that_mixture_meV_per_atom": 69}, "structure": {"cell": {"a": 6.735, "c": 20.419}, "sites": [["Pu", "18f", 0.0028, 0.3515, 0.4062], ["P", "6c", 0, 0, 0.1661], ["O", "18f", 0.0053, 0.3185, 0.6244]], "relaxed_in": "r²SCAN", "before_relaxation": {"source": "a calculated one from the Alexandria database", "left_out_as_compressed": true, "compared_with": "the relaxed cell, which is over 3% larger"}}, "notes_on_the_results": {"notes": ["Through its 2 P and 4 O, Pu shares edges with 8 Pu, and corners with 6 Pu (Pu–O/P–Pu 101 to 176°).", "The formation energy is relative to distorted δ-Pu (not its usual form, antiferromagnetic in r²SCAN, unlike the real metal), black P (measured enthalpies usually start from red P or else from white P, which lies higher) and O₂ molecules.", "Spin–orbit coupling's change in the states at the Fermi level is so large that it may come from a sharp peak in the density of states, and is then unreliable."]}, "run_times": {"relaxation_and_ground_state": ["The learned potential PET-OMat, first guess at the structure, which DFT may not use (14 atoms): 14 s on 4 vCPUs (Intel Xeon).", "r²SCAN single point (14 atoms, 50 k-points, spin-polarised): 98 s on 4 vCPUs (Intel Xeon).", "r²SCAN single point, 15 runs (spin-polarised): from 37 s (14 atoms, 256 k-points, light settings) to 21 min (28 atoms, 100 k-points, light settings) on 16 vCPUs, summing to 1.9 h.", "r²SCAN relaxation (14 atoms, 196 k-points, spin-polarised, 6 steps): 3.5 min on 16 vCPUs (Intel Xeon).", "r²SCAN relaxation (28 atoms, 98 k-points, spin-polarised, 5 steps): 21 min on 32 vCPUs (Intel Xeon).", "r²SCAN relaxation, stopped by an error (28 atoms, 98 k-points, spin-polarised): 5.7 min on 16 vCPUs (Intel Xeon).", "r²SCAN single point with band energies, 3 runs (14 atoms, 8×8×8 k-mesh, spin-polarised): from 10 min (bands at 18 k-points) to 11 min (bands at 15 k-points) on 16 vCPUs (Intel Xeon), summing to 32 min.", "r²SCAN single point with density of states (14 atoms, 81 k-points, 648-point k-mesh for the density of states, spin-polarised): 3.0 min on 16 vCPUs (Intel Xeon).", "r²SCAN+SOC single point with density of states (14 atoms, 81 k-points, 648-point k-mesh for the density of states): 12 min on 16 vCPUs (Intel Xeon).", "Together these used 56 vCPU-hours."]}}